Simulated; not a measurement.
{"formula": "TlSe", "space_group": "I4/mcm", "property": "band gap", "method": {"name": "HSE06, without phonons or spin–orbit coupling, but for the values that name the coupling", "program": "dft"}, "notes": ["HSE06's band edges were sought on its k-mesh, at points where the ground state's bands lie at or near their edges, and where its own levels pointed to a narrower gap. So a place that symmetry doesn't fix is usually taken from those bands, and is only rough.", "The change that spin–orbit coupling makes to the gap is from HSE06 made self-consistent with it.", "Coordinates of k are in the reciprocal axes of the conventional cell."], "caution": "The crystal's structure or ground state is in some doubt; see the notes after the results.", "structure": {"cell": {"a": 8.022, "c": 7.028}, "sites": [["Tl", "4a", 0, 0, 0.25], ["Tl", "4b", 0, 0.5, 0.25], ["Se", "8h", 0.1802, 0.6802, 0]], "relaxed_in": "r²SCAN+rVV10", "starting_structure": "a measured one from the Crystallography Open Database"}, "values": {"band_gap_eV": 0.48, "gap_type": "indirect", "valence_top_at": "zone-boundary point k = (1, 0, 0)", "conduction_bottom_at": "near k = (0.5, 0.5, 0.26)", "least_direct_gap_eV": 1.07, "least_direct_gap_at": "near k = (0, 0, 0.86)", "band_gap_with_spin_orbit_eV": 0.44, "least_direct_gap_with_spin_orbit_eV": 0.9}, "measured": ["The measured band gap is 0.68 eV, an indirect gap for light polarised normal to c, at an unstated temperature, by an optical measurement, taken here to be of the form with space group I4/mcm (quoted by Ellialtıoğlu et al., arXiv:cond-mat/0406287, 2004).", "The measured least direct gap is 0.99 eV, for light polarised normal to c, at an unstated temperature, by an optical measurement (quoted by Ellialtıoğlu et al., arXiv:cond-mat/0406287, 2004).", "A measured gap includes the effects of vibrations and of spin–orbit coupling, which usually narrow it, and an optical one is lower again by the exciton's binding. Where the gap is indirect, a value that isn't said to be direct or indirect may be the lowest direct gap.", "Measured: band gap 0.74 eV (298 K).", "Measured: smallest direct gap 1.05 eV (along c, polarised optical measurement).", "Measured: smallest direct gap 0.99 eV (in the basal plane, polarised optical measurement)."], "ground_state": {"method": "r²SCAN+rVV10", "program": "dft", "energy_above_hull_meV_per_atom": 0, "band_gap_eV": 0.14, "band_gap_with_spin_orbit_eV": 0.11, "magnetic_order": "none"}, "notes_on_the_results": {"notes": ["The remaining notes are on the crystal's structure and ground state.", "Learned potentials relaxed some other structures of this formula and put them higher, and DFT didn't calculate them, so one may still be lower."], "on_the_method": {"known_error": "In our tests on 27 semiconductors to which it gave under 1 eV, HSE06 missed the measured gap by 0.2 eV on average."}}, "run_times": {"this_property": ["HSE06 single point with band energies, 2 runs (8 atoms, bands at 3 k-points): 16 s (3×3×3 k-mesh) and 29 s (4×4×4 k-mesh) on 16 vCPUs (AMD EPYC).", "HSE06+SOC single point with band energies (8 atoms, 3×3×3 k-mesh, bands at 3 k-points): 95 s on 16 vCPUs (AMD EPYC).", "Together these used 37 vCPU-minutes."]}}